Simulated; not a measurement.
{"material": "amorphous SiO₂/largely crystalline HfO₂ with an oxide layer of 75% Pr and 25% Gd", "family": "dipole layers between amorphous silica and largely crystalline hafnia", "design": {"dopant": "Pr", "codopant": "Gd", "share": 25}, "added_cations_1e14_per_cm2": {"Gd": 1.81, "Pr": 5.44}, "method": "Learned potentials made this structure. NEP89 quenched the two films, and PET-MAD relaxed them, and then, with every mass set to 25 u, melted the middle of the stack at 5000 K, held it at 3200 K for 4.5 ps, cooled it to 1400 K in 9 ps and then to 100 K, and relaxed it. r²SCAN in VASP at 420 eV (PAW, Γ point, dipole correction) then relaxed it for up to 12 steps, towards 0.12 eV/Å. Atoms tagged 0 stayed where the potentials put them, and those tagged 2 moved as one body. A threshold shift is the vacuum step of a blank, which is the same stack with a layer of HfO₂, less this stack's. The learned potential is poor for open 4f shells, so it melted Y in place of Gd, and only the DFT relaxation tells the two apart. There Gd is trivalent, with its 4f electrons held in the core, so their levels are left out of the gap. The learned potential is poor for open 4f shells, so it melted La in place of Pr, and only the DFT relaxation tells the two apart. There Pr is trivalent, with its 4f electrons held in the core, so their levels are left out of the gap. Our DFT code has no PAW file of Eu, Gd or Yb with 4f in the core, so VASP calculated these cells. The undoped ones are our DFT code's.", "check_against_measurements": "This method missed its check: for six elements, differences between mean shifts were 0.32 V off, where 0.25 was allowed and predicting no change gives 0.44. That supports a large change's direction, and not its size. The other quantities are unchecked. Measured with Gd alone, in other stacks: about −0.35 V from a cap of unknown dose, though +0.11 V without the gate's silicon overlayer (Caraveo-Frescas et al., Applied Physics Letters, 2012). No measured shift was compared for Pr.", "limits": "There is no silicon channel, gate metal or fixed charge, and the layer was put at the interface by hand. The potentials have no explicit long-range electrostatics. PET-MAD's energies favour large dipoles more than r²SCAN's do, so it probably exaggerates differences between layers. The slab's free faces can set its gap. The melt's height is fixed by an assumed volume for each oxide, which the added thickness mostly repeats.", "note": "This is one small glass. Its step scatters from glass to glass by 0.6 to 1.2 V, depending on the layer, so only the mean of many is a prediction. A state's shares are of its weight inside VASP's PAW spheres, and another division would give other shares.", "caution": "Some of these results are doubtful; see the notes after them.", "zero_of_the_shifts": "The blank only adds HfO₂ to HfO₂, which should shift nothing, yet its vacuum step lies 0.26 ± 0.05 V from that of the stack with no layer, for an unknown cause. So the zero of these shifts is unsure by about that much, and those from the blank were mostly more negative than the measured ones.", "threshold_shift_of_all_cells_V": {"mean": -0.551, "standard_error": 0.065, "cells": 128, "mean_from_the_stack_with_no_layer": -0.287}, "r2SCAN": {"vacuum_step_hafnia_less_silica_eV": -0.102, "slab_gap_eV": 4.082, "highest_filled_state_shares": {"Si": 0.0, "O": 0.93, "Hf": 0.07, "Gd": 0.0, "Pr": 0.01}, "lowest_empty_state_shares": {"Si": 0.21, "O": 0.41, "Hf": 0.06, "Gd": 0.08, "Pr": 0.24}, "threshold_shift_V": -1.731, "largest_force_left_eV_per_angstrom": 0.205, "dopants": {"Gd": {"effective_coordination_number": 5.51, "oxygen_bond_angstrom": 2.289, "share_of_its_oxygens_on_Si": 0.75, "share_of_its_oxygens_on_Hf": 0.25}, "Pr": {"effective_coordination_number": 5.81, "oxygen_bond_angstrom": 2.429, "share_of_its_oxygens_on_Si": 0.62, "share_of_its_oxygens_on_Hf": 0.59}}, "Si_O_Si_bridges": 37, "oxygens_on_one_Si": 22, "O_O_bonds": 0}, "structure_from_the_learned_potentials": {"cell_angstrom": [10.5, 10.5, 30.0], "elements": "Si O O O O Si O Si O O O O O O O O Si O O O O Si Si O Si Si Si Si O O O O O O O O O Si O O O Si Si O O O Si O Si Si Si Si O O Si O O O O O O O Si Si O O Si Si O Si O O Hf O O O Hf O O Hf O Hf Hf Hf O O O Hf Hf Hf O O O O O O O O O O O Hf O Hf Hf O O O Hf Hf O Hf O Hf O O O O O Hf Hf O O O O O Hf O O O O Hf Hf O Hf O O O O O O O Hf Hf Gd Pr O O O Pr Pr Pr O Pr O O O Pr O Gd O O O O", "tags": "11111001100110100000000001110111011111111100100110011011011010110000000121211111112121121212121212212222112111111121222221222111221221112222122211111111111111111111", "positions_angstrom": [[2.802, 0.014, 11.481], [8.813, 5.702, 14.29], [5.134, 9.821, 16.475], [0.525, 7.97, 10.939], [4.284, 10.34, 10.806], [8.188, 0.898, 7.071], [1.486, 5.811, 5.422], [4.294, 2.108, 13.165], [9.995, 2.722, 15.595], [5.612, 6.841, 7.418], [10.018, 4.666, 8.681], [4.57, 7.343, 15.337], [7.853, 1.981, 14.213], [2.063, 1.444, 8.042], [8.635, 9.073, 10.684], [3.98, 1.221, 6.093], [5.26, 0.381, 6.664], [0.76, 6.857, 7.737], [5.217, 0.581, 8.264], [10.128, 4.132, 6.175], [8.543, 2.496, 7.397], [6.962, 6.324, 8.217], [1.515, 7.2, 6.331], [6.756, 0.891, 6.259], [4.861, 9.972, 9.372], [0.981, 6.445, 11.372], [9.919, 1.443, 11.486], [1.317, 6.496, 15.955], [9.312, 0.175, 6.096], [3.029, 1.388, 12.324], [8.271, 1.599, 11.649], [2.148, 6.407, 12.45], [3.102, 7.544, 6.545], [2.456, 9.252, 12.392], [9.363, 8.086, 12.968], [4.614, 9.39, 13.87], [6.293, 9.383, 9.954], [8.566, 1.936, 15.669], [1.858, 0.044, 10.171], [10.293, 1.42, 9.84], [6.401, 5.597, 9.544], [5.326, 8.828, 15.233], [1.259, 4.335, 6.135], [4.125, 8.691, 8.679], [1.516, 5.699, 10.036], [7.865, 5.227, 7.351], [2.407, 1.551, 6.411], [2.537, 2.579, 17.017], [8.962, 6.444, 12.874], [0.943, 5.465, 8.558], [9.067, 4.085, 7.43], [7.774, 9.145, 9.319], [5.918, 9.854, 20.13], [0.387, 9.993, 7.961], [9.938, 8.904, 11.668], [6.021, 2.606, 20.503], [1.448, 0.438, 5.716], [10.298, 10.419, 12.053], [1.092, 4.316, 19.351], [7.754, 7.709, 8.65], [10.111, 5.762, 11.951], [8.077, 10.421, 8.416], [7.256, 2.298, 12.756], [6.182, 3.39, 17.157], [0.643, 8.482, 5.778], [5.111, 9.277, 6.339], [0.287, 9.986, 6.338], [4.492, 8.036, 7.223], [2.027, 2.975, 5.678], [0.948, 0.635, 8.962], [1.867, 4.512, 7.638], [0.217, 2.462, 12.414], [8.431, 9.745, 23.04], [3.805, 1.744, 14.706], [4.55, 9.738, 24.526], [3.442, 2.755, 20.858], [9.905, 0.824, 20.402], [4.227, 3.681, 12.814], [9.054, 4.939, 18.6], [2.063, 6.324, 19.396], [9.424, 0.068, 18.617], [4.886, 7.995, 20.385], [0.596, 0.984, 24.137], [2.403, 2.844, 18.99], [7.316, 0.996, 22.757], [8.571, 6.237, 20.836], [3.43, 7.988, 19.007], [5.847, 0.991, 24.15], [7.51, 6.279, 18.906], [3.188, 6.229, 23.046], [3.485, 9.742, 20.934], [1.741, 9.731, 24.564], [5.952, 6.145, 20.408], [4.55, 6.233, 24.528], [3.401, 6.324, 20.942], [1.742, 6.229, 24.564], [5.521, 1.932, 17.351], [6.995, 6.245, 24.578], [1.745, 2.73, 24.564], [2.246, 6.201, 17.267], [4.6, 4.489, 22.562], [0.598, 7.982, 24.141], [4.596, 0.986, 22.565], [0.597, 4.482, 24.14], [3.748, 1.011, 16.697], [5.787, 1.496, 12.723], [4.553, 2.741, 24.519], [8.642, 9.73, 20.968], [2.183, 9.831, 19.326], [9.92, 8.134, 20.384], [0.918, 8.177, 18.84], [4.873, 1.021, 20.535], [9.148, 2.738, 20.78], [9.876, 4.619, 20.4], [9.843, 0.996, 22.553], [3.686, 0.926, 18.874], [9.847, 7.99, 22.557], [4.6, 7.981, 22.568], [9.8, 9.745, 24.511], [5.847, 4.491, 24.152], [8.433, 6.245, 23.046], [3.622, 4.636, 18.98], [7.318, 7.993, 22.76], [6.996, 2.742, 24.572], [6.993, 9.743, 24.569], [6.824, 8.428, 14.752], [5.014, 4.33, 20.452], [7.386, 6.055, 16.77], [2.069, 0.981, 22.749], [9.802, 6.24, 24.519], [6.209, 4.376, 18.497], [8.431, 2.746, 23.041], [3.186, 9.732, 23.047], [0.718, 9.718, 20.764], [3.213, 7.778, 13.475], [0.563, 6.392, 20.678], [9.845, 4.493, 22.556], [2.074, 7.98, 22.756], [7.318, 4.498, 22.762], [2.07, 4.481, 22.751], [1.184, 1.35, 19.528], [9.804, 2.741, 24.513], [5.849, 7.989, 24.155], [3.186, 2.733, 23.042], [5.65, 5.166, 11.478], [6.491, 5.794, 14.615], [8.661, 7.956, 18.739], [7.443, 6.566, 12.283], [5.375, 4.272, 16.044], [6.489, 8.858, 12.458], [7.191, 9.832, 18.166], [1.428, 3.046, 14.283], [1.906, 7.668, 15.009], [4.607, 6.177, 17.383], [1.032, 5.055, 15.253], [7.727, 3.089, 16.591], [2.127, 10.217, 17.198], [10.436, 9.345, 16.854], [7.016, 3.861, 12.527], [9.359, 4.959, 16.39], [10.355, 6.992, 16.464], [6.014, 7.742, 18.533], [8.579, 0.424, 16.183], [4.924, 6.975, 12.591]]}, "structure_after_r2SCAN": {"cell_angstrom": [10.5, 10.5, 30.0], "elements": "Si O O O O Si O Si O O O O O O O O Si O O O O Si Si O Si Si Si Si O O O O O O O O O Si O O O Si Si O O O Si O Si Si Si Si O O Si O O O O O O O Si Si O O Si Si O Si O O Hf O O O Hf O O Hf O Hf Hf Hf O O O Hf Hf Hf O O O O O O O O O O O Hf O Hf Hf O O O Hf Hf O Hf O Hf O O O O O Hf Hf O O O O O Hf O O O O Hf Hf O Hf O O O O O O O Hf Hf Gd Pr O O O Pr Pr Pr O Pr O O O Pr O Gd O O O O", "tags": "11111001100110100000000001110111011111111100100110011011011010110000000121211111112121121212121212212222112111111121222221222111221221112222122211111111111111111111", "positions_angstrom": [[2.817, 0.099, 11.474], [8.921, 5.809, 14.208], [5.302, 10.026, 16.374], [0.583, 8.104, 10.852], [4.29, 10.325, 10.805], [8.188, 0.898, 7.071], [1.486, 5.811, 5.422], [4.34, 2.229, 13.046], [10.1, 2.762, 15.482], [5.612, 6.841, 7.418], [10.018, 4.666, 8.681], [4.659, 7.536, 15.286], [7.927, 1.995, 14.11], [2.063, 1.444, 8.042], [8.652, 9.126, 10.668], [3.98, 1.221, 6.093], [5.26, 0.381, 6.664], [0.76, 6.857, 7.737], [5.217, 0.581, 8.264], [10.128, 4.132, 6.175], [8.543, 2.496, 7.397], [6.962, 6.324, 8.217], [1.515, 7.2, 6.331], [6.756, 0.891, 6.259], [4.861, 9.972, 9.372], [1.082, 6.592, 11.304], [9.958, 1.59, 11.443], [1.453, 6.587, 15.863], [9.312, 0.175, 6.096], [3.085, 1.518, 12.203], [8.321, 1.837, 11.551], [2.301, 6.629, 12.321], [3.102, 7.544, 6.545], [2.433, 9.426, 12.477], [9.473, 8.189, 12.929], [4.732, 9.544, 13.781], [6.297, 9.378, 9.934], [8.657, 2.002, 15.559], [1.867, 0.062, 10.165], [10.32, 1.483, 9.792], [6.408, 5.586, 9.524], [5.45, 8.998, 15.156], [1.259, 4.335, 6.135], [4.125, 8.691, 8.679], [1.566, 5.765, 9.995], [7.865, 5.227, 7.351], [2.407, 1.551, 6.411], [2.634, 2.718, 16.855], [9.064, 6.555, 12.802], [0.943, 5.465, 8.558], [9.067, 4.085, 7.43], [7.783, 9.145, 9.314], [6.065, 10.063, 19.963], [0.387, 9.993, 7.961], [9.997, 9.019, 11.622], [6.176, 2.795, 20.334], [1.448, 0.438, 5.716], [10.27, 10.547, 12.006], [1.242, 4.487, 19.199], [7.754, 7.709, 8.65], [10.226, 5.89, 11.887], [8.077, 10.421, 8.416], [7.304, 2.446, 12.703], [6.293, 3.567, 17.005], [0.643, 8.482, 5.778], [5.111, 9.277, 6.339], [0.287, 9.986, 6.338], [4.492, 8.036, 7.223], [2.027, 2.975, 5.678], [0.948, 0.635, 8.962], [1.867, 4.512, 7.638], [0.315, 2.568, 12.351], [8.618, 9.947, 22.849], [3.858, 1.866, 14.582], [4.737, 9.94, 24.335], [3.614, 2.944, 20.675], [10.095, 1.021, 20.234], [4.216, 3.797, 12.694], [9.165, 5.09, 18.479], [2.228, 6.502, 19.244], [9.653, 0.22, 18.469], [5.049, 8.207, 20.212], [0.783, 1.186, 23.946], [2.557, 3.037, 18.826], [7.503, 1.198, 22.565], [8.733, 6.445, 20.666], [3.603, 8.155, 18.843], [6.034, 1.193, 23.959], [7.678, 6.474, 18.764], [3.375, 6.431, 22.854], [3.652, 9.939, 20.751], [1.928, 9.933, 24.373], [6.088, 6.336, 20.209], [4.737, 6.435, 24.336], [3.566, 6.512, 20.768], [1.93, 6.43, 24.373], [5.604, 2.128, 17.222], [7.182, 6.447, 24.387], [1.932, 2.932, 24.372], [2.426, 6.34, 17.138], [4.787, 4.69, 22.371], [0.785, 8.184, 23.95], [4.783, 1.188, 22.374], [0.784, 4.683, 23.949], [3.871, 1.164, 16.587], [5.836, 1.652, 12.596], [4.74, 2.942, 24.328], [8.817, 9.926, 20.78], [2.334, 10.03, 19.176], [10.095, 8.336, 20.213], [1.093, 8.367, 18.693], [5.027, 1.223, 20.358], [9.328, 2.928, 20.612], [10.041, 4.813, 20.237], [10.03, 1.198, 22.362], [3.817, 1.107, 18.71], [10.034, 8.192, 22.366], [4.787, 8.183, 22.377], [9.987, 9.947, 24.32], [6.034, 4.693, 23.961], [8.62, 6.446, 22.854], [3.771, 4.81, 18.828], [7.505, 8.195, 22.569], [7.183, 2.944, 24.381], [7.18, 9.944, 24.378], [6.939, 8.543, 14.68], [5.176, 4.515, 20.285], [7.509, 6.216, 16.662], [2.256, 1.183, 22.558], [9.989, 6.441, 24.328], [6.343, 4.554, 18.342], [8.618, 2.947, 22.85], [3.373, 9.934, 22.856], [0.889, 9.909, 20.604], [3.32, 7.944, 13.446], [0.713, 6.582, 20.486], [10.032, 4.695, 22.365], [2.261, 8.182, 22.564], [7.505, 4.7, 22.57], [2.257, 4.683, 22.559], [1.369, 1.545, 19.403], [9.991, 2.943, 24.322], [6.036, 8.19, 23.963], [3.373, 2.935, 22.851], [5.603, 5.252, 11.472], [6.62, 5.996, 14.541], [8.843, 8.138, 18.556], [7.547, 6.691, 12.209], [5.489, 4.466, 15.901], [6.585, 8.919, 12.397], [7.386, 9.983, 18.056], [1.558, 3.097, 14.264], [1.984, 7.788, 14.917], [4.791, 6.351, 17.31], [1.185, 5.155, 15.138], [7.828, 3.198, 16.438], [2.266, 10.369, 17.048], [10.598, 9.426, 16.75], [7.028, 4.022, 12.605], [9.488, 5.026, 16.278], [10.5, 7.068, 16.402], [6.193, 7.942, 18.38], [8.66, 0.494, 16.095], [5.032, 7.111, 12.589]]}, "notes_on_the_results": {"known_limit": "Where our DFT code holds a lanthanide's 4f shell in the core, it uses pslibrary's PAW files with an added f projector. That projector was set by agreement with VASP, so a repeat in VASP isn't wholly independent. "}, "run_times": ["melt and quench of 2 cells with the learned potential PET-MAD, 64 runs (164 atoms): 1,934 to 5,823 s each on 4 vCPUs (AMD EPYC, Intel Xeon).", "r²SCAN relaxation in VASP, 128 runs (164 atoms): 898 to 4,539 s each on 16 vCPUs (AMD EPYC, Intel Xeon).", "HSE06 single point in VASP, 4 runs (164 atoms): 1,324 to 2,390 s each on 16 vCPUs (AMD EPYC, Intel Xeon)."]}